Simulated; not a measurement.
{"formula": "SrAuGa6", "space_group": "P4/mmm", "property": "orbital make-up of the electronic states", "method": {"name": "r²SCAN, with Löwdin's projections of the states", "program": "our DFT code", "known_error": "In our tests on 61 crystals, our DFT code and VASP agreed within 0.05 eV on a centre and 1 point on a share nine times in ten, but another choice of orbitals often changes a share by 10 to 60% of itself, and typically moves a centre by 0.1 eV, or by 0.3 for an early metal's d and 0.7 for a metal's p."}, "notes": ["Our DFT code projects the states on free atoms' orbitals, made orthogonal by Löwdin's method, and our own script averages over energy, so counts and shares are approximate.", "A shell's centre is the mean energy of the middle 80% of its filled states, over all its element's atoms, and its marks are the means around their 10% and 90% points. Its count includes its share of the bonds, so a formally empty shell has one too.", "Energies are from the Fermi level, and states are counted down to −12 eV, or −17 for Ga 4s and Ga 4p. A shell may have gaps between its marks, so its centre is a mean and needn't be a level. Weight in a distant band can pull a mark far out, and the centre too.", "Densities of states are of both spins, and are converged to about 5%, except beside narrow peaks and in dips. Those at the Fermi level are averaged over about 0.1 eV, so beside a steep edge they take in its tail.", "The rest of the states lies in shells that aren't named, such as most elements' outer s, or in no orbital, as between the atoms. Most metals' empty p shells aren't projected on, so their neighbours' counts and shares take in part of that weight.", "The empty d shell of Sr is projected on for the shares, and not for the counts.", "The d shell of Sr is wide enough to take in part of the neighbours' states, so its weight at the Fermi level can be too high.", "These states are calculated without spin–orbit coupling, which would split Au 5d."], "values": {"filled_shells": {"Au 5d": {"electrons_per_atom": 9.5, "centre_eV": -5.74, "lower_mark_eV": -7.1, "upper_mark_eV": -4.1}, "Ga 4s": {"electrons_per_atom": 1.1, "centre_eV": -6.57, "lower_mark_eV": -9.8, "upper_mark_eV": -2.0}, "Ga 4p": {"electrons_per_atom": 2.2, "centre_eV": -3.54, "lower_mark_eV": -8.3, "upper_mark_eV": -0.7}}, "states_at_the_fermi_level_per_eV_per_atom": 0.29, "mean_states_per_eV_per_atom_in_ranges_from_the_fermi_level": {"−1.5 to 0 eV": 0.34, "−0.3 to 0 eV": 0.3, "0 to 0.3 eV": 0.27, "0 to 1.5 eV": 0.25}, "shares_at_the_fermi_level_percent": {"Ga 4p": 64, "Ga 4s": 17, "Sr 4d": 12, "Au 5d": 3, "the rest": 4}, "states_at_the_fermi_level_per_eV_per_atom_of_its_element": {"Sr 4d": 0.27, "Au 5d": 0.069, "Ga 4s": 0.066, "Ga 4p": 0.25}}, "structure": {"cell": {"a": 4.511, "c": 7.918}, "sites": [["Sr", "1a", 0, 0, 0], ["Au", "1b", 0, 0, 0.5], ["Ga", "2h", 0.5, 0.5, 0.157], ["Ga", "4i", 0, 0.5, 0.3252]], "relaxed_in": "r²SCAN", "starting_structure": "a calculated one from the Open Quantum Materials Database"}, "ground_state": {"method": "r²SCAN", "program": "our DFT code", "energy_above_hull_meV_per_atom": 0, "magnetic_order": "none"}, "notes_on_the_results": {"notes": ["Within 1.5 eV of the Fermi level the density of states, per eV and atom and averaged over about 0.1 eV, is highest (0.43) at the lower end of that range. Within 1.5 eV of the Fermi level it is lowest (0.20) at +0.70 eV."]}, "run_times": {"this_property": ["Our DFT code, r²SCAN single point with density of states, 2 runs (8 atoms, 320 k-points, 2,025-point k-mesh for the density of states): 14 s each on 16 vCPUs (AMD EPYC).", "Of these, the runs added for the analysis of the shells (methods run: r²SCAN) used 3.7 vCPU-minutes.", "Of these, the runs added for the analysis of the Fermi level (methods run: r²SCAN) used 3.7 vCPU-minutes.", "A calculation may also rest on runs that weren't added for it."]}}